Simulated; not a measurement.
{"material": "amorphous SiO₂/largely crystalline HfO₂ with an oxide layer of 50% Sn and 50% Zr", "family": "dipole layers between amorphous silica and largely crystalline hafnia", "design": {"dopant": "Zr", "codopant": "Sn", "share": 50}, "added_cations_1e14_per_cm2": {"Sn": 3.63, "Zr": 3.63}, "method": "Learned potentials made this structure. NEP89 quenched the two films, and PET-MAD relaxed them, and then, with every mass set to 25 u, melted the middle of the stack at 5000 K, held it at 3200 K for 4.5 ps, cooled it to 1400 K in 9 ps and then to 100 K, and relaxed it. r²SCAN at 500 eV (PAW, Γ point, dipole correction) then relaxed it for up to 12 steps, towards 0.12 eV/Å. Atoms tagged 0 stayed where the potentials put them, and those tagged 2 moved as one body. The undoped stacks' and crystalline oxides' values were calculated beforehand in the DFT code, with the same PAW files. A threshold shift is the vacuum step of a blank, which is the same stack with a layer of HfO₂, less this stack's.", "check_against_measurements": "This method missed its check: for six elements, differences between mean shifts were 0.32 V off, where 0.25 was allowed and predicting no change gives 0.44. That supports a large change's direction, and not its size. The other quantities are unchecked. No measured shift was compared for Sn. No measured shift was compared for Zr.", "limits": "There is no silicon channel, gate metal or fixed charge, and the layer was put at the interface by hand. The potentials have no explicit long-range electrostatics. PET-MAD's energies favour large dipoles more than r²SCAN's do, so it probably exaggerates differences between layers. The slab's free faces can set its gap. The melt's height is fixed by an assumed volume for each oxide, which the added thickness mostly repeats.", "note": "This is one small glass. Its step scatters from glass to glass by 0.6 to 1.2 V, depending on the layer, so only the mean of many is a prediction. A state's shares are as the DFT code divides it among the atoms, and another division would give other shares.", "zero_of_the_shifts": "The blank only adds HfO₂ to HfO₂, which should shift nothing, yet its vacuum step lies 0.26 ± 0.05 V from that of the stack with no layer, for an unknown cause. So the zero of these shifts is unsure by about that much, and those from the blank were mostly more negative than the measured ones. This layer's mean shift is negative from the blank and positive from the stack with no layer, so the calculation doesn't show which way it moves a threshold.", "threshold_shift_of_all_cells_V": {"mean": -0.092, "standard_error": 0.066, "cells": 121, "mean_from_the_stack_with_no_layer": 0.193}, "r2SCAN": {"vacuum_step_hafnia_less_silica_eV": -2.391, "slab_gap_eV": 3.181, "highest_filled_state_shares": {"O": 0.96, "Si": 0.02, "Hf": 0.02, "Sn": 0.0, "Zr": 0.01}, "lowest_empty_state_shares": {"O": 0.53, "Si": 0.01, "Hf": 0.16, "Sn": 0.29, "Zr": 0.02}, "threshold_shift_V": 0.53, "largest_force_left_eV_per_angstrom": 0.141, "dopants": {"Sn": {"effective_coordination_number": 5.33, "oxygen_bond_angstrom": 2.036, "share_of_its_oxygens_on_Si": 0.16, "share_of_its_oxygens_on_Hf": 0.79}, "Zr": {"effective_coordination_number": 4.63, "oxygen_bond_angstrom": 2.056, "share_of_its_oxygens_on_Si": 0.47, "share_of_its_oxygens_on_Hf": 0.53}}, "Si_O_Si_bridges": 40, "oxygens_on_one_Si": 16, "O_O_bonds": 0}, "structure_from_the_learned_potentials": {"cell_angstrom": [10.5, 10.5, 29.0], "elements": "O O O O Si O Si O O O O O Si O O Si Si Si O Si Si O O O Si O Si O O Si O O O Si O O O O O Si Si O O Si O O O O O Si Si O O O O O O Si Si O Si O O O Si Si O O Si O O Si O Hf Hf O O O O O O O O O O O O Hf O O Hf Hf O O O Hf Hf O O Hf O Hf Hf O Hf Hf Hf Hf O O Hf O Hf O O O O O O O O O O Hf O O O O Hf Hf Hf Hf O O O O Hf O Hf O O Hf O O O O O O O Sn Sn Zr O Zr O O Zr O O Zr Sn O Sn O O O O O", "tags": "010011110010000101000110111100010010000011101100100010111111000110101101212112222211122112221222111211121121112222121111211121222112122222212111111111111111111111111111", "positions_angstrom": [[7.958, 3.794, 7.592], [6.065, 8.513, 10.03], [5.118, 6.359, 5.292], [9.864, 5.05, 6.042], [2.86, 9.741, 9.482], [0.669, 2.861, 9.602], [3.352, 3.386, 11.194], [5.623, 5.899, 10.771], [9.252, 0.925, 7.744], [0.346, 1.408, 5.611], [4.913, 3.487, 11.481], [6.62, 9.999, 7.606], [1.799, 3.466, 8.555], [5.679, 4.941, 7.381], [5.818, 0.955, 5.433], [2.331, 8.558, 12.302], [1.825, 1.175, 6.288], [6.65, 7.147, 10.705], [1.164, 7.209, 6.499], [4.845, 2.131, 5.984], [5.746, 4.946, 5.749], [6.597, 3.701, 9.655], [5.665, 3.829, 16.231], [1.703, 10.051, 6.294], [0.819, 1.404, 10.323], [2.791, 8.786, 10.783], [6.163, 4.373, 11.058], [8.533, 1.659, 12.488], [5.318, 7.782, 7.622], [0.31, 5.913, 7.073], [3.46, 8.271, 5.947], [3.177, 1.921, 11.89], [8.858, 8.914, 8.773], [5.643, 9.071, 8.555], [2.935, 9.834, 13.121], [2.117, 8.838, 8.373], [7.311, 4.863, 5.284], [4.976, 3.59, 5.232], [1.847, 2.175, 7.576], [2.095, 8.552, 6.774], [9.193, 7.415, 9.348], [7.234, 7.328, 12.234], [7.771, 0.563, 10.06], [9.296, 1.217, 6.114], [9.964, 7.426, 10.765], [3.07, 3.626, 9.577], [4.357, 10.012, 8.873], [9.771, 6.56, 8.099], [7.796, 6.657, 9.683], [6.4, 3.652, 8.065], [5.002, 7.804, 6.022], [8.697, 2.614, 5.538], [0.814, 8.688, 12.869], [8.28, 0.032, 5.565], [10.293, 0.233, 9.945], [7.202, 5.677, 14.853], [2.683, 4.594, 12.042], [8.958, 0.019, 9.075], [7.739, 0.437, 11.718], [0.212, 2.594, 18.446], [6.719, 10.214, 5.969], [3.318, 1.574, 5.71], [5.481, 2.404, 7.494], [0.603, 1.757, 11.877], [10.037, 1.81, 13.103], [8.514, 4.124, 6.096], [2.22, 0.673, 9.855], [6.064, 8.851, 5.344], [0.852, 4.136, 18.47], [7.074, 4.269, 12.39], [1.253, 4.799, 7.806], [3.106, 5.616, 13.247], [6.34, 2.508, 21.944], [8.993, 9.46, 19.642], [7.804, 2.505, 23.337], [2.158, 5.195, 14.489], [2.084, 9.337, 18.765], [1.086, 6.008, 21.947], [1.087, 9.512, 21.944], [1.089, 2.511, 21.954], [9.062, 9.521, 21.746], [3.85, 7.762, 23.703], [7.714, 2.409, 17.965], [4.965, 2.519, 14.16], [0.272, 8.544, 15.686], [6.657, 4.254, 23.766], [3.814, 9.522, 21.748], [9.451, 7.91, 12.655], [6.12, 7.924, 16.33], [3.849, 4.26, 23.714], [5.226, 7.756, 22.237], [7.809, 6.005, 23.336], [0.621, 4.721, 16.991], [1.412, 7.761, 23.756], [9.065, 2.509, 21.755], [5.22, 0.758, 22.236], [6.399, 4.246, 18.274], [2.988, 1.966, 17.635], [8.288, 8.314, 14.574], [10.471, 0.761, 22.239], [10.222, 9.622, 17.997], [3.603, 5.883, 19.611], [6.457, 0.717, 18.359], [6.662, 7.756, 23.762], [8.915, 6.204, 19.492], [1.262, 8.042, 17.51], [7.809, 9.51, 23.333], [3.719, 2.488, 19.55], [10.273, 0.697, 20.077], [2.538, 0.921, 19.944], [2.559, 6.008, 23.333], [6.336, 9.507, 21.947], [2.557, 2.509, 23.341], [9.096, 4.26, 23.71], [10.398, 4.669, 19.731], [1.405, 0.758, 23.765], [5.286, 2.454, 18.29], [4.938, 4.219, 20.071], [4.982, 5.905, 18.192], [1.218, 0.52, 16.44], [9.096, 0.758, 23.711], [4.996, 9.457, 18.131], [7.844, 4.24, 19.763], [8.913, 2.448, 19.579], [6.654, 0.758, 23.762], [3.581, 0.588, 15.073], [3.847, 0.761, 23.71], [1.408, 4.262, 23.768], [10.474, 7.761, 22.234], [4.645, 9.391, 15.951], [6.162, 7.606, 18.347], [10.473, 4.258, 22.242], [2.381, 4.097, 19.188], [9.064, 6.011, 21.75], [9.101, 7.762, 23.703], [3.816, 6.006, 21.75], [2.558, 9.513, 23.331], [3.814, 2.513, 21.755], [5.221, 4.254, 22.241], [2.146, 6.655, 18.599], [6.338, 6.004, 21.951], [1.165, 0.732, 18.364], [4.664, 7.749, 20.032], [7.81, 0.711, 19.869], [7.67, 9.462, 17.893], [6.161, 0.53, 12.165], [8.538, 9.604, 12.118], [10.164, 7.781, 20.155], [5.252, 8.922, 14.103], [6.065, 4.228, 14.166], [3.743, 9.668, 19.731], [1.464, 10.041, 14.801], [2.881, 7.126, 12.749], [4.408, 0.843, 13.009], [5.1, 0.707, 20.068], [4.677, 5.626, 13.721], [0.261, 4.852, 14.856], [7.471, 6.006, 17.99], [2.807, 8.595, 16.181], [8.924, 8.493, 16.458], [4.46, 2.154, 16.187], [9.983, 6.26, 13.828], [6.508, 7.401, 14.204], [7.586, 7.795, 19.827], [9.757, 7.096, 17.655], [10.198, 3.2, 13.95], [10.465, 0.592, 14.074], [5.798, 0.628, 16.381]]}, "structure_after_r2SCAN": {"cell_angstrom": [10.5, 10.5, 29.0], "elements": "O O O O Si O Si O O O O O Si O O Si Si Si O Si Si O O O Si O Si O O Si O O O Si O O O O O Si Si O O Si O O O O O Si Si O O O O O O Si Si O Si O O O Si Si O O Si O O Si O Hf Hf O O O O O O O O O O O O Hf O O Hf Hf O O O Hf Hf O O Hf O Hf Hf O Hf Hf Hf Hf O O Hf O Hf O O O O O O O O O O Hf O O O O Hf Hf Hf Hf O O O O Hf O Hf O O Hf O O O O O O O Sn Sn Zr O Zr O O Zr O O Zr Sn O Sn O O O O O", "tags": "010011110010000101000110111100010010000011101100100010111111000110101101212112222211122112221222111211121121112222121111211121222112122222212111111111111111111111111111", "positions_angstrom": [[7.958, 3.794, 7.592], [6.08, 8.518, 10.016], [5.118, 6.359, 5.292], [9.864, 5.05, 6.042], [2.897, 9.68, 9.499], [0.828, 2.827, 9.747], [3.308, 3.788, 11.048], [5.632, 5.886, 10.703], [9.252, 0.925, 7.744], [0.346, 1.408, 5.611], [4.872, 3.46, 11.363], [6.62, 9.999, 7.606], [1.799, 3.466, 8.555], [5.679, 4.941, 7.381], [5.818, 0.955, 5.433], [2.413, 8.803, 12.247], [1.825, 1.175, 6.288], [6.667, 7.138, 10.645], [1.164, 7.209, 6.499], [4.845, 2.131, 5.984], [5.746, 4.946, 5.749], [6.631, 3.648, 9.641], [5.74, 4.212, 15.996], [1.703, 10.051, 6.294], [0.897, 1.352, 10.462], [2.918, 8.636, 10.738], [6.169, 4.365, 10.985], [8.402, 1.782, 12.425], [5.318, 7.782, 7.622], [0.31, 5.913, 7.073], [3.46, 8.271, 5.947], [2.789, 2.491, 11.853], [8.858, 8.914, 8.773], [5.643, 9.071, 8.555], [2.982, 10.224, 12.833], [2.117, 8.838, 8.373], [7.311, 4.863, 5.284], [4.976, 3.59, 5.232], [1.847, 2.175, 7.576], [2.095, 8.552, 6.774], [9.186, 7.418, 9.312], [7.3, 7.358, 12.132], [7.8, 0.668, 9.959], [9.296, 1.217, 6.114], [9.991, 7.468, 10.7], [3.121, 3.843, 9.428], [4.357, 10.012, 8.873], [9.771, 6.56, 8.099], [7.8, 6.64, 9.623], [6.4, 3.652, 8.065], [5.002, 7.804, 6.022], [8.697, 2.614, 5.538], [0.851, 9.042, 12.636], [8.28, 0.032, 5.565], [10.372, 0.246, 9.891], [7.367, 5.967, 14.703], [2.954, 5.212, 11.717], [9.006, 0.025, 9.066], [7.646, 0.573, 11.595], [0.404, 3.092, 18.156], [6.719, 10.214, 5.969], [3.318, 1.574, 5.71], [5.481, 2.404, 7.494], [0.502, 1.501, 12.032], [9.853, 1.829, 13.15], [8.514, 4.124, 6.096], [2.314, 0.587, 10.064], [6.064, 8.851, 5.344], [1.035, 4.63, 18.175], [7.115, 4.301, 12.276], [1.253, 4.799, 7.806], [3.248, 5.942, 13.15], [6.538, 3.013, 21.573], [9.177, 9.95, 19.27], [8.003, 3.011, 22.966], [2.341, 5.14, 14.231], [2.234, 9.815, 18.443], [1.285, 6.514, 21.576], [1.286, 10.018, 21.573], [1.288, 3.017, 21.583], [9.261, 10.027, 21.375], [4.049, 8.267, 23.332], [7.886, 2.878, 17.6], [4.97, 2.95, 13.916], [0.483, 8.891, 15.38], [6.855, 4.759, 23.395], [4.012, 10.028, 21.376], [9.539, 8.125, 12.506], [6.258, 8.374, 16.046], [4.048, 4.765, 23.343], [5.425, 8.262, 21.866], [8.008, 6.51, 22.965], [0.749, 5.193, 16.698], [1.61, 8.266, 23.385], [9.264, 3.014, 21.384], [5.419, 1.264, 21.865], [6.552, 4.714, 17.964], [3.139, 2.42, 17.322], [8.407, 8.506, 14.335], [10.669, 1.266, 21.868], [10.413, 10.173, 17.625], [3.784, 6.372, 19.244], [6.632, 1.194, 17.993], [6.861, 8.261, 23.391], [9.09, 6.711, 19.128], [1.377, 8.488, 17.227], [8.008, 10.015, 22.962], [3.894, 2.968, 19.222], [10.452, 1.18, 19.716], [2.711, 1.402, 19.613], [2.758, 6.514, 22.962], [6.535, 10.013, 21.576], [2.756, 3.015, 22.97], [9.295, 4.765, 23.339], [10.604, 5.202, 19.418], [1.604, 1.264, 23.394], [5.454, 2.903, 17.998], [5.129, 4.719, 19.714], [5.134, 6.392, 17.825], [1.369, 1.114, 16.052], [9.295, 1.263, 23.34], [5.141, 9.934, 17.773], [8.038, 4.694, 19.417], [9.074, 2.914, 19.218], [6.852, 1.264, 23.391], [3.685, 1.0, 14.721], [4.046, 1.266, 23.339], [1.607, 4.768, 23.397], [10.673, 8.266, 21.863], [4.757, 9.828, 15.586], [6.337, 8.085, 18.026], [10.672, 4.763, 21.871], [2.568, 4.572, 18.851], [9.262, 6.516, 21.379], [9.3, 8.268, 23.332], [4.015, 6.511, 21.379], [2.757, 10.018, 22.96], [4.013, 3.018, 21.384], [5.42, 4.76, 21.87], [2.299, 7.092, 18.248], [6.536, 6.509, 21.58], [1.338, 1.217, 18.006], [4.832, 8.243, 19.673], [7.976, 1.196, 19.52], [7.835, 9.958, 17.552], [6.051, 0.774, 11.946], [8.432, 9.726, 11.984], [10.383, 8.295, 19.774], [5.299, 9.123, 13.834], [6.206, 4.558, 14.027], [3.909, 10.165, 19.366], [1.513, 10.464, 14.524], [2.856, 7.495, 13.067], [4.318, 1.407, 12.654], [5.282, 1.168, 19.718], [4.832, 5.978, 13.588], [0.394, 4.998, 14.6], [7.608, 6.468, 17.71], [2.902, 9.127, 15.895], [9.111, 9.123, 16.055], [4.535, 2.549, 15.873], [10.202, 6.454, 13.612], [6.576, 7.65, 14.044], [7.779, 8.303, 19.501], [9.813, 7.681, 17.334], [10.158, 3.281, 13.857], [10.053, 0.622, 14.23], [5.928, 1.085, 16.022]]}, "run_times": ["melt and quench of 2 cells with the learned potential PET-MAD, 64 runs (168 atoms): 2,034 to 7,077 s each on 4 vCPUs (AMD EPYC, Intel Xeon).", "r²SCAN relaxation, 127 runs (168 atoms): 129 to 1,223 s each on 16 vCPUs (AMD EPYC, Intel Xeon).", "HSE06 single point, 4 runs (168 atoms): 592 to 696 s each on 16 vCPUs (AMD EPYC, Intel Xeon)."]}